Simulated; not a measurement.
{"formula": "Na2Mg2RuH8", "space_group": "Pbam", "property": "band gap", "method": {"name": "HSE06, without phonons or spin–orbit coupling, but for the values that name the coupling", "program": "dft"}, "notes": ["If this gap lies between the filled and the empty d levels of Ru, excitations within that shell can absorb light far below it.", "Coordinates of k are in the reciprocal axes of the conventional cell."], "structure": {"cell": {"a": 5.337, "b": 11.005, "c": 4.619}, "sites": [["Na", "4g", 0.0016, 0.3595, 0], ["Mg", "4h", 0.041, 0.868, 0.5], ["Ru", "2a", 0, 0, 0], ["H", "4g", 0.0394, 0.847, 0], ["H", "4h", 0.1434, 0.2808, 0.5], ["H", "8i", 0.2264, 0.0137, 0.2528]], "relaxed_in": "r²SCAN", "starting_structure": "a calculated one from the Materials Cloud three-dimensional crystals database, as copied in the data set Massive Atomic Diversity"}, "values": {"band_gap_eV": 4.21, "gap_type": "indirect", "valence_top_at": "Γ", "conduction_bottom_at": "zone-boundary point k = (0.5, 0.5, 0.5)", "least_direct_gap_eV": 4.27, "least_direct_gap_at": "Γ", "band_gap_with_spin_orbit_eV": 4.2}, "ground_state": {"method": "r²SCAN", "program": "dft", "energy_above_hull_meV_per_atom": 0, "band_gap_eV": 3.19, "magnetic_order": "none"}, "notes_on_the_results": {"notes": ["The gap with spin–orbit coupling is HSE06's, less the 0.01 eV that the coupling takes from the gap in r²SCAN on this structure."], "on_the_method": {"known_error": "In our tests on 13 compounds of Ru, Rh or Os without moments, to which it gave under 2.3 eV, HSE06's gap was always wider than the measured one, by 0.35 eV on average."}}, "run_times": {"this_property": ["HSE06 single point with band energies (26 atoms, 24 k-points, bands at 4 k-points): 21 s on 16 vCPUs (AMD EPYC).", "r²SCAN+SOC single point with band energies (26 atoms, 40 k-points, with a search for the band edges over many further k-points): 13 s on 16 vCPUs (AMD EPYC).", "Together these used 9.1 vCPU-minutes.", "Of these, the runs added for a study of the band edges with spin–orbit coupling (methods run: r²SCAN+SOC) used 3.5 vCPU-minutes.", "A calculation may also rest on runs that weren't added for it."]}}